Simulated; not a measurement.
{"material": "amorphous Si₈₃Ca₁₇ oxynitride with 5% N", "family": "silicate glasses and oxynitrides", "design": {"base": "Si", "second": "Ca", "second_percent": 17, "third": null, "third_percent": 0, "fourth": null, "fourth_percent": 0, "nitrogen": 5}, "nominal_atomic_percent": {"Ca": 6.1, "N": 3.2, "O": 60.89, "Si": 29.8}, "method": "The learned potential PET-MAD-S 1.6 cooled 6 melts of about 100 atoms (starting temperature 4100 to 4400 K) at 90 to 96 K/ps, with its pressure corrected to DFT's, to 45% of their starting temperature, and then to 300 K in a few ps. r²SCAN+rVV10 then relaxed each glass's atoms and volume at 0 K. Springs kept the hot anions from pairing. So fast a quench leaves more disorder than a real glass has, and the composition may really crystallise or unmix. VASP then calculated the cells in r²SCAN+rVV10 at one k-point, without spin. A cell counts as relaxed if no force is over 0.15 eV/Å. A learned potential proposes how the ions follow a strain or a field, and directions in which it slides are pinned. That can leave one cell's modulus a fifth too high. The moduli are Voigt's averages, an upper bound. Neighbours are counted within 1.32 times the cation's usual distance to its three nearest anions, and their means are over the cations. The mean bond length averages each kind of bond's median. The formation energy is from the elements' crystals and molecules, whose runs had their own cutoff and k-meshes, with no correction. The electrons' responses are plain r²SCAN's. The spectrum is of independent electrons on a finer mesh, with the empty bands raised by HSE06's shift. Tauc's line is fitted where α is 30,000 to 200,000 per cm, and no gap is given where it ends well below the cells' lowest transitions. The index is at 633 nm, from ε∞ in a finite field, with that spectrum's dispersion.", "check_against_measurements": {"summary": "Against measurements on dense films and bulk glasses of oxides and oxynitrides, this method's mean error, and its root-mean-square error in a change, were: density 1% low and 5% (45 cases); Young's modulus 18% low and 21% (29 cases); index 1% high and 3% (34 cases); dielectric constant κ 3% low and 37% (76 cases); Tauc gap 13% low and 23% (31 cases, and 1 with no value). Over amorphous materials of all sorts, they were 1% high and 2% for 50 bond lengths, and 1% high and 13% for 53 coordination numbers. No formation energy or thermal conductivity was compared.", "properties": {"density": {"bar": "met", "least_change_taken_as_resolved": "12%"}, "Young's modulus": {"bar": "missed, with an error in a change of 21% (23% among films), against a bar of 11% and 64% for predicting no change", "least_change_taken_as_resolved": "26%"}, "refractive index": {"bar": "missed, with an error in a change of 4.1% among films, against a bar of 3.5% and 19% for predicting no change", "least_change_taken_as_resolved": "7%"}, "dielectric constant κ": {"bar": "missed, with an error in a change of 37% (45% among films), against a bar of 15% and 90% for predicting no change", "least_change_taken_as_resolved": "45%"}, "Tauc gap": {"bar": "missed, with an error in a change of 23%, against a bar of 9% and 39% for predicting no change", "least_change_taken_as_resolved": "26%"}, "mean bond length": {"bar": "missed, with an error in a change of 2.7% among films, against a bar of 2% and 22% for predicting no change", "least_change_taken_as_resolved": "4%"}, "mean coordination number": {"bar": "missed, with an error in a change of 13% (15% among films), against a bar of 10% and 69% for predicting no change", "least_change_taken_as_resolved": "17%"}}}, "density_g_per_cm3": {"mean": 2.479, "standard_error": 0.041, "cells": 6}, "youngs_modulus_gpa": {"mean": 73.58, "standard_error": 4.086, "cells": 6}, "refractive_index": {"mean": 1.539, "standard_error": 0.006, "cells": 4}, "static_dielectric_constant": {"mean": 5.516, "standard_error": 0.091, "cells": 4}, "tauc_gap_ev": {"mean": 6.587, "standard_error": 0.052, "cells": 4}, "mean_coordination": {"mean": 4.279, "standard_error": 0.035, "cells": 6}, "mean_bond_length_angstrom": {"mean": 1.805, "standard_error": 0.009, "cells": 6}, "formation_energy_ev_per_atom": {"mean": -2.927, "standard_error": 0.014, "cells": 6}, "reuss_lower_bound_on_youngs_modulus_gpa": 59.065, "neighbours": {"Ca": {"N": {"number": 0.389, "median_distance_angstrom": 2.518}, "O": {"number": 5.167, "median_distance_angstrom": 2.425}}, "N": {"Ca": {"number": 0.7, "median_distance_angstrom": 2.518}, "Si": {"number": 2.5, "median_distance_angstrom": 1.702}}, "O": {"Ca": {"number": 0.511, "median_distance_angstrom": 2.425}, "Si": {"number": 1.841, "median_distance_angstrom": 1.626}}, "Si": {"N": {"number": 0.279, "median_distance_angstrom": 1.702}, "O": {"number": 3.743, "median_distance_angstrom": 1.626}}}, "spectrum": {"note": "Near and below the gap it includes the defect states that so fast a quench leaves.", "photon_energy_ev": [5.6, 6.1, 6.6, 7.1, 7.6, 8.1, 8.6, 9.1, 9.6], "epsilon_2": [0.002, 0.014, 0.049, 0.094, 0.187, 0.371, 0.591, 0.987, 1.366]}, "notes_on_the_results": {"remarks": ["HSE06's highest filled and lowest empty levels at Γ, which may be a defect's, lie 5.28, 5.50, 5.53, 5.25 eV apart in the cells. It puts the six levels on each side of the gap 1.14 eV further apart, on average, than r²SCAN does.", "Tauc's line is fitted to the cells' mean r²SCAN spectrum of independent electrons, raised by that much, where α is 30,000 to 200,000 cm⁻¹. α first reaches 10,000 cm⁻¹ at 6.65 eV and 100,000 cm⁻¹ at 8.25 eV.", "The cells' own indices are 1.553, 1.526, 1.542, 1.535, and those cells' mean density is 2.428 g/cm³."]}, "run_times": ["melt and quench on the learned potential PET-MAD-S 1.6 (with VASP's single points, to correct its pressure), 6 runs (98 to 103 atoms): 3,470 to 3,994 s each on 4 vCPUs (Intel Xeon).", "r²SCAN+rVV10 relaxation in VASP, 6 runs (98 to 103 atoms): 369 to 1,086 s each on 16 vCPUs (AMD EPYC, Intel Xeon).", "r²SCAN response to a field in VASP, 4 runs (98 to 103 atoms): 937 to 1,931 s each on 16 vCPUs (AMD EPYC, Intel Xeon).", "r²SCAN+rVV10 force constants in VASP, 4 runs (98 to 103 atoms): 403 to 734 s each on 16 vCPUs (AMD EPYC, Intel Xeon).", "r²SCAN+rVV10 elastic constants in VASP, 6 runs (98 to 103 atoms): 908 to 1,340 s each on 16 vCPUs (AMD EPYC, Intel Xeon).", "HSE06 levels in VASP, 4 runs (98 to 103 atoms): 161 to 238 s each on 16 vCPUs (AMD EPYC, Intel Xeon).", "r²SCAN optical spectrum in VASP, 4 runs (98 to 103 atoms): 425 to 899 s each on 16 vCPUs (AMD EPYC, Intel Xeon).", "r²SCAN response to a field in VASP (again, by damped steps, as the Born charges had missed their sum rule), 2 runs (98 to 100 atoms): 1,689 to 3,032 s each on 16 vCPUs (AMD EPYC)."]}